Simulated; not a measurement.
{"formula": "Ti2MoMn", "space_group": "P4/mmm", "property": "Bader charges", "method": {"name": "r²SCAN, with Bader's analysis of the density", "program": "our DFT code", "known_error": "In our tests on over 100 crystals, our DFT code's and VASP's mean charges of an element differed by 0.01 e in the median, and by about 0.3 e at most, in perchlorates, where our DFT code's match a calculation with all the electrons."}, "notes": ["A Bader charge is not an oxidation state: in a salt it's usually smaller, and in an alloy it also counts how the atoms share the space.", "Our own script averages the atoms' charges, and gives any maximum of the density on a bond between two like atoms of a non-metal or metalloid to those atoms.", "Electrons between the atoms, as in an electride, count as an atom's unless the density has a maximum there.", "The remaining notes are on the crystal's structure and ground state.", "r²SCAN can give a metal moments that are too large, or that the real one lacks, and can choose the wrong order."], "structure": {"cell": {"a": 3.185, "c": 6.178}, "sites": [["Ti", "2g", 0, 0, 0.2414], ["Mo", "1c", 0.5, 0.5, 0], ["Mn", "1d", 0.5, 0.5, 0.5]], "relaxed_in": "r²SCAN", "starting_structure": "a calculated one from the Alexandria database"}, "values": {"mean_charges_e": {"Ti": 1.04, "Mo": -1.3, "Mn": -0.78}, "mean_basin_volumes_Å3": {"Ti": 11.2, "Mo": 21.6, "Mn": 18.6}}, "ground_state": {"method": "r²SCAN", "program": "our DFT code", "energy_above_hull_meV_per_atom": 28, "magnetic_order": "antiferromagnetic"}, "notes_on_the_results": {"notes": ["The remaining notes are on the crystal's structure and ground state.", "Another structure of this formula, one built by analogy with a form of Ti₂MoNi, in space group Fm-3m, lies 23 meV per atom below the crystal."]}, "run_times": {"this_property": ["Our DFT code, r²SCAN single point with Bader charges (8 atoms, 676 k-points, spin-polarised): 36 s on 4 vCPUs (Intel Xeon)."]}}